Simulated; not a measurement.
{"title": "Selective deposition: binding and first reactions of SiMe₂(NMe₂)₂ [bis(dimethylamino)dimethylsilane] on amorphous Al₂O₃ with 7.2 OH per nm²", "notation": "A star marks what is bound to the surface. Me is methyl and NMe₂ is dimethylamido.", "series": [{"series": "Selective deposition: SiMe₂(NMe₂)₂ [bis(dimethylamino)dimethylsilane] on each surface", "what_changes": "the surface"}, {"series": "Selective deposition: each inhibitor on amorphous Al₂O₃ with 7.2 OH per nm²", "what_changes": "the inhibitor"}], "method": {"slab": "The slab was cut from a glass that the learned potential PET-MAD-S 1.6 quenched from the melt, and that r²SCAN+rVV10 relaxed to zero stress. Its lower part is held, and carries three split water molecules. That potential placed the water, and annealed the slab, and r²SCAN+rVV10 then chose among several forms. For this record DFT relaxed all but the 52 held atoms of the slab's 111 (Al₃₆H₁₄O₆₁), in a periodic cell of 10.36 by 10.70 Å at 90° (1.11 nm²) that is 32.5 Å high.", "dft": "Plane-wave PAW DFT, with a cutoff of 540 eV (around which the plane waves fade out), the Γ point alone, Gaussian smearing of 0.01 eV and a dipole correction. Each gas is one molecule in a box, at the same cutoff. Structures were converged on r²SCAN+rVV10's own forces, to 0.03 eV/Å unless a doubt says otherwise, by our optimiser, in which a learned potential only chooses the next point. Each energy is then a single point with a search for lower electronic states, magnetic ones included. The values in HSE06-D3(BJ), optB88-vdW, rev-vdW-DF2 and ωB97M-V are such single points on r²SCAN+rVV10's structures, and not those methods' own minima or saddles.", "search_for_poses": "Poses of the whole molecule were proposed by the learned potential PET-MAD-S 1.6.0 and another learned potential, from 240 starts and by brief heating. DFT relaxed 6 of the lowest. The bound state is the lowest that stayed whole, of those and of the reactions' own starts, and a lower one may exist.", "search_for_reactions": "The sorts of reaction were chosen by rule, from the molecule's groups and the face's sites. Each was searched with the potential PET-MAD (PET-MAD-S 1.6, learned from r²SCAN without spin), with D3(BJ) added, from many docked starts at a few sites of each kind and from the lowest poses, by climbing from half-made bonds and by driving them. A second search with a learned potential proposed further paths. DFT followed the likeliest paths of the likeliest sorts, going by their tops and by how firmly their products are held. A product is its own path's, and a lower one may lie at another site. A saddle has a negative curvature in DFT, and was followed down on both sides. No barrier was searched for between the gas, the bound state and a path's own start. A lower path, or another reaction altogether, may exist.", "warnings": "The optimiser's points go through the program's interface for dynamics, which can warn of a trajectory's energy whenever the search jumps to an unrelated structure. A real change of electronic state at a given structure shows against its single point, and is then listed as a doubt.", "states": "All of these are r²SCAN+rVV10's, unless a key names another method. An atom's number is its place in the cell, and a bonded neighbour is any atom within about 1.3 times the sum of the covalent radii, which at a saddle can be a mere contact. Energies count from the surface before the step, with any arriving gas far away. An imaginary wavenumber is from DFT's curvature along a direction that the optimiser's model gave, so its size is a lower limit. A slab's gap and edges are those of the whole thin slab at its k-points, surface states and underside included, so they aren't the material's own. Where a molecule has no bound empty level, its LUMO is a state of its box. The dipole is the whole cell's, and is positive where its positive end is on top. Lists of vibrations hold the other atoms still, and so can give a smaller imaginary one. Positions are those of the molecule and the atoms that hold it, with the vacuum along +z."}, "known_errors": ["This method's transition states missed our check against measurements: r²SCAN+rVV10 put 18 of 19, mostly of small molecules on silicon and metals, lower against the gas than experiments do, and was off by 0.38 eV on average (76% of their mean size, or 3.7 decades in a rate at 250 °C), and rev-vdW-DF2 by 0.30 eV (59%). A second check judged r²SCAN+rVV10's mean errors by pass marks that we fixed beforehand. Its measurements are mostly of small molecules, and its desorptions mostly of weakly bound ones, near 200 K. The 55 free-energy barriers to desorption from metals were 22% off, mostly too high, which passes, but is no better than guessing one value for all (rev-vdW-DF2 was 30% off, mostly too low, and misses). Without Au and Ag r²SCAN+rVV10's error is 32%, which would miss. The 31 on bare oxides and graphite were 18% off, which passes (rev-vdW-DF2 was 29% off, and misses). The 20 prefactors of desorption were 1.5 decades off, mostly too high, which only just passes, but is no better than guessing one value for all. The 16 free-energy barriers to a first reaction on metals were 26% off, mostly too low, which misses (rev-vdW-DF2 was 26% off, mostly too low, and misses). The 14 free-energy barriers to a layer's decomposition on metals were 51% off, mostly too high, which misses, and is no better than guessing one value for all (rev-vdW-DF2 was 50% off, and misses). The worst was four times too high, in a perfect layer that left its fragments no free site, and 3 more layers gave no value. The 10 chances that a precursor reacts at a collision were 4.2 decades off, too high in 8, which misses, and is no better than guessing one value for all (rev-vdW-DF2 was 4.0 decades off, too high in 8, and misses). About half of those references are our estimates from the dose that saturates a face, whereas the calculation is for its best site. The 12 chances that H₂ or CH₄ reacts at a collision with a metal were 1.6 decades off, too high in 12, which passes (rev-vdW-DF2 was 1.0 decades off, too high in 10, and passes). The 43 full layers' densities were 27% off, which misses. On metals the outcome was right for 42 of 43 molecules that react on heating, and 18 of 27 that leave whole, which misses. Another 5 of its slowest cases hadn't ended. No rate was checked for a precursor of Mo, Ru or Hf, on a native oxide, or for any precursor on a layer.", "In r²SCAN+rVV10, 39 bound states moved by 0.02 eV on average (1% of the binding), and by 0.2 eV at most. The tops of 34 fastest reactions moved by 0.11 eV (11% of the barrier): four were lower by 0.1 to 0.5 eV, and three were higher, the worst by 0.8 and 1.2 eV. Once a slower reaction's top fell by 0.5 eV, which made it the fastest. Both searches share their potentials and their rules for sites, so they can miss the same path.", "Outside the rates, energies are electronic ones, extrapolated to no smearing, with no zero-point, thermal or entropy terms and no spin–orbit coupling. They hold for this slab and coverage, and the slab's size wasn't varied for this case.", "The face is one ideal slab, without steps, defects or impurities other than any that its description names, and it carries one such molecule in each cell.", "These are calculated steps on ideal slabs, and no forecast of whether or where a film grows, even where the methods agree. A rule that we built on such steps called 22 of 50 published cases of selective deposition rightly (44%), where always saying “no selectivity” gets 25.", "The Al₂O₃ slab isn't in its lowest form. The values here count from the slab as it was prepared, unless they say otherwise."], "doubts": ["This is one patch of 1.1 nm² of one glass, whose sites differ from each other and from other patches'."], "binding": {"value": {"quantity": "adsorption energy, which is negative where it binds. With its sign turned it's the barrier to desorption, if none lies in the way of adsorption", "eV": {"r²SCAN+rVV10": -1.41, "HSE06-D3(BJ)": -1.4, "optB88-vdW": -1.57, "rev-vdW-DF2": -1.26, "ωB97M-V": -1.52}, "agreement": "The slab's 5 methods with dispersion agree on the sign, and span 0.31 eV, or 22% of r²SCAN+rVV10's value."}, "relaxed_poses_above_the_lowest_in_r²SCAN+rVV10_eV": "0.00, 0.00, 0.19, 0.33, 0.37, 0.38. These are the relaxations' own energies, before any search for a lower magnetic state.", "held_by": "1 bond between its N and the face's Al and 1 hydrogen bond between its N and the face's H", "shortest_distances_Å": {"its N to the face's Al": 2.14, "its N to the face's H": 1.72}, "its_most_stretched_bond": "Si–N, by 6%", "states": {"the surface alone": {"bonded_neighbours_Å": {"Al89": "O90 1.82, O81 1.85, O71 1.85, O56 1.88, O78 1.93", "H101": "O100 0.96"}, "bader_charges_e": {"Al89": 2.59, "H101": 0.61}, "gap_eV": {"r²SCAN+rVV10": 4.59, "HSE06-D3(BJ)": 5.68}, "band_edges_from_the_vacuum_eV": {"r²SCAN+rVV10": {"highest_filled": -6.72, "lowest_empty": -2.14}, "HSE06-D3(BJ)": {"highest_filled": -7.6, "lowest_empty": -1.92}}, "dipole_e_Å": -0.24}, "the free molecule": {"bonded_neighbours_Å": {"Si112": "N122 1.72, N131 1.72, C113 1.87, C117 1.87", "N122": "C123 1.45, C121 1.45, Si112 1.72", "N131": "C130 1.45, C132 1.45, Si112 1.72"}, "bader_charges_e": {"Si112": 3.08, "N122": -1.53, "N131": -1.53}, "homo_lumo_gap_eV": {"r²SCAN+rVV10": 4.71, "HSE06-D3(BJ)": 5.07}}, "the bound molecule": {"bonded_neighbours_Å": {"Al89": "O90 1.82, O71 1.88, O81 1.88, O78 1.98, O56 2.33, N131 2.14", "H101": "O100 0.99", "Si112": "N122 1.76, N131 1.83, C117 1.84, C113 1.88", "N122": "C121 1.47, C123 1.47, Si112 1.76", "N131": "C130 1.50, C132 1.50, Si112 1.83, Al89 2.14"}, "bader_charges_e": {"Al89": 2.59, "H101": 0.63, "Si112": 3.04, "N122": -1.49, "N131": -1.54, "sum over the atoms from the gas": 0.06}, "gap_eV": {"r²SCAN+rVV10": 4.64, "HSE06-D3(BJ)": 5.63}, "dipole_e_Å": 0.43}}, "vibrations": {"method": "r²SCAN+rVV10, harmonic, with imaginary wavenumbers written as negative", "moving_atoms": "C6H19N2Si", "zero_point_energy_less_the_reactants_eV": 0.14, "wavenumbers_per_cm": [3145, 3138, 3132, 3131, 3125, 3122, 3111, 3104, 3098, 3092, 3050, 3030, 3026, 3023, 3020, 3018, 3012, 2972, 2957, 1525, 1516, 1508, 1498, 1495, 1487, 1481, 1475, 1466, 1465, 1458, 1457, 1449, 1441, 1437, 1430, 1292, 1279, 1269, 1229, 1195, 1170, 1145, 1124, 1119, 1108, 1101, 1062, 1007, 953, 891, 875, 845, 832, 806, 759, 719, 678, 664, 599, 464, 415, 402, 374, 345, 319, 311, 306, 281, 275, 251, 246, 231, 216, 211, 190, 189, 165, 159, 126, 114, 92, 72, 69, 47]}, "positions_Å": "O56 8.59 5.95 13.50; O71 8.90 6.81 15.94; O78 6.45 7.13 14.91; O81 5.99 4.68 14.96; Al89 7.52 5.59 15.54; O90 8.63 4.16 15.43; O100 7.62 1.61 16.27; H101 6.95 2.06 16.86; Si112 5.66 4.46 18.28; C113 5.51 4.81 20.12; H114 5.05 5.78 20.32; H115 4.83 4.05 20.53; H116 6.44 4.75 20.69; C117 4.02 4.85 17.53; H118 3.24 4.50 18.22; H119 3.85 4.39 16.57; H120 3.89 5.93 17.41; C121 6.82 2.14 19.20; N122 6.01 2.74 18.12; C123 4.84 1.89 17.86; H124 7.15 1.15 18.89; H125 7.71 2.73 19.39; H126 6.25 2.03 20.13; H127 5.18 0.87 17.64; H128 4.28 2.25 17.00; H129 4.17 1.83 18.73; C130 8.26 5.20 18.33; N131 6.98 5.53 17.61; C132 6.60 6.93 17.99; H133 8.59 4.19 18.08; H134 8.13 5.30 19.41; H135 9.03 5.89 18.00; H136 5.68 7.23 17.48; H137 7.38 7.63 17.71; H138 6.45 7.01 19.07"}, "reactions": [{"sort": "exchange of its NMe₂ with the face's O–H", "equation": "O–H* + SiMe₂(NMe₂)₂ → O–SiMe₂(NMe₂)* + HNMe₂", "reacting_bonds": {"where_the_path's_search_began": "at an OH bonded to two Al, with the proton of a neighbour, an OH bonded to one Al", "bonds_to_form": ["H104–N122", "Si112–O71"], "bonds_to_break": ["O103–H104"], "pairs_that_the_search_drew_together": ["H102–O103"], "bonds_free_to_break_or_stay": ["Si112–N122", "O71–H102"]}, "outcome": "One saddle was found on the path. DFT relaxed another start at this site to a minimum with the by-product still adsorbed, and that gives the products on the surface. No way to it was joined.", "values": [{"quantity": "barrier, from the bound molecule to the highest saddle", "eV": {"r²SCAN+rVV10": 0.86, "HSE06-D3(BJ)": 0.98, "optB88-vdW": 0.89, "rev-vdW-DF2": 0.81, "ωB97M-V": 1.01}, "agreement": "The slab's 5 methods with dispersion span 0.20 eV, or 23% of r²SCAN+rVV10's value."}, {"quantity": "energy of the highest saddle, from the reactants apart", "eV": {"r²SCAN+rVV10": -0.55, "HSE06-D3(BJ)": -0.42, "optB88-vdW": -0.68, "rev-vdW-DF2": -0.45, "ωB97M-V": -0.51}, "agreement": "The slab's 5 methods with dispersion agree on the sign, and span 0.26 eV, or 47% of r²SCAN+rVV10's value."}, {"quantity": "reaction energy with all the products on the surface, from the reactants apart", "eV": {"r²SCAN+rVV10": -1.6, "HSE06-D3(BJ)": -1.61, "optB88-vdW": -1.62, "rev-vdW-DF2": -1.29, "ωB97M-V": -1.68}, "agreement": "The slab's 5 methods with dispersion agree on the sign, and span 0.39 eV, or 24% of r²SCAN+rVV10's value."}, {"quantity": "reaction energy with the by-product in the gas, from the reactants apart", "eV": {"r²SCAN+rVV10": -1.11, "HSE06-D3(BJ)": -1.15, "optB88-vdW": -1.09, "rev-vdW-DF2": -0.9, "ωB97M-V": -1.19}, "agreement": "The slab's 5 methods with dispersion agree on the sign, and span 0.29 eV, or 26% of r²SCAN+rVV10's value."}, {"quantity": "desorption energy of the by-product, which includes the surface's relaxation afterwards, with no barrier searched for", "eV": {"r²SCAN+rVV10": 0.49, "HSE06-D3(BJ)": 0.47, "optB88-vdW": 0.53, "rev-vdW-DF2": 0.39, "ωB97M-V": 0.49}, "agreement": "The slab's 5 methods with dispersion agree on the sign, and span 0.14 eV, or 29% of r²SCAN+rVV10's value."}], "states": [{"state": "the path's start", "is": "a minimum", "energy_eV": -1.18, "lengths_Å": {"H104–N122": 1.97, "Si112–O71": 3.11, "O103–H104": 0.97, "H102–O103": 1.71, "Si112–N122": 1.75, "O71–H102": 0.99}, "bonded_neighbours_Å": {"O71": "H102 0.99, Al88 1.84, Al89 1.85", "H102": "O71 0.99", "O103": "H104 0.97, Al84 1.72", "H104": "O103 0.97", "Si112": "N122 1.75, N131 1.84, C117 1.84, C113 1.87", "N122": "C121 1.46, C123 1.47, Si112 1.75"}, "bader_charges_e": {"O71": -1.53, "H102": 0.63, "O103": -1.46, "H104": 0.6, "Si112": 3.04, "N122": -1.5, "sum over the atoms from the gas": 0.03}, "gap_eV": {"r²SCAN+rVV10": 4.31, "HSE06-D3(BJ)": 5.23}, "dipole_e_Å": 0.34, "other_bonds_since_the_reactants": "Al89–N131 formed, and O56–Al89 parted"}, {"state": "the saddle", "is": "a saddle", "energy_eV": -0.55, "lengths_Å": {"H104–N122": 1.19, "Si112–O71": 2.71, "O103–H104": 1.28, "H102–O103": 1.06, "Si112–N122": 1.84, "O71–H102": 1.46}, "angles_deg": {"O103–H104–N122": 170, "Si112–N122–H104": 115, "N122–Si112–O71": 80, "H102–O71–Si112": 93}, "imaginary_wavenumber_per_cm": 202, "bonded_neighbours_Å": {"O71": "Al88 1.79, Al89 1.81", "H102": "O103 1.06", "O103": "H102 1.06, Al84 1.74", "H104": "N122 1.19", "Si112": "N131 1.82, N122 1.84, C117 1.84, C113 1.88", "N122": "H104 1.19, C121 1.48, C123 1.49, Si112 1.84"}, "bader_charges_e": {"O71": -1.61, "H102": 0.64, "O103": -1.47, "H104": 0.57, "Si112": 3.02, "N122": -1.41}, "gap_eV": {"r²SCAN+rVV10": 4.53, "HSE06-D3(BJ)": 5.42}, "dipole_e_Å": 0.68, "other_bonds_since_the_reactants": "Al89–N131 formed"}, {"state": "the path's end", "is": "a minimum", "energy_eV": -0.81, "lengths_Å": {"H104–N122": 1.05, "Si112–O71": 1.84, "O103–H104": 1.55, "H102–O103": 0.98, "Si112–N122": 1.95, "O71–H102": 1.85}, "bonded_neighbours_Å": {"O71": "Si112 1.84, Al88 1.86, Al89 1.93", "H102": "O103 0.98", "O103": "H102 0.98, Al84 1.73", "H104": "N122 1.05", "Si112": "O71 1.84, C117 1.89, C113 1.93, N131 1.95, N122 1.95", "N122": "H104 1.05, C121 1.48, C123 1.49, Si112 1.95"}, "bader_charges_e": {"O71": -1.68, "H102": 0.6, "O103": -1.45, "H104": 0.52, "Si112": 3.04, "N122": -1.32}, "gap_eV": {"r²SCAN+rVV10": 4.13, "HSE06-D3(BJ)": 4.97}, "dipole_e_Å": 0.29, "other_bonds_since_the_reactants": "Al89–N131 formed"}, {"state": "the surface after the step", "is": "a minimum", "lengths_Å": {"Si112–O71": 1.65, "H102–O103": 0.96, "O71–H102": 1.95}, "bonded_neighbours_Å": {"O71": "Si112 1.65, Al88 1.86, Al89 1.99", "H102": "O103 0.96", "O103": "H102 0.96, Al84 1.71", "Si112": "O71 1.65, N131 1.81, C117 1.85, C113 1.85"}, "bader_charges_e": {"O71": -1.7, "H102": 0.58, "O103": -1.45, "Si112": 3.08}, "gap_eV": {"r²SCAN+rVV10": 4.65, "HSE06-D3(BJ)": 5.71}, "band_edges_from_the_vacuum_eV": {"r²SCAN+rVV10": {"highest_filled": -6.24, "lowest_empty": -1.59}, "HSE06-D3(BJ)": {"highest_filled": -7.07, "lowest_empty": -1.36}}, "dipole_e_Å": 0.1, "other_bonds_since_the_reactants": "Al89–N131 formed"}, {"state": "the leaving gas", "is": "a molecule of C₂H₇N", "lengths_Å": {"H104–N122": 1.01}, "bonded_neighbours_Å": {"H104": "N122 1.01", "N122": "H104 1.01, C121 1.45, C123 1.45"}, "bader_charges_e": {"H104": 0.34, "N122": -1.03}, "homo_lumo_gap_eV": {"r²SCAN+rVV10": 5.14, "HSE06-D3(BJ)": 5.58}}, {"state": "the products together on the surface", "bonded_neighbours_Å": {"O71": "Si112 1.65, Al88 1.85, Al89 2.01", "H102": "O103 0.96", "O103": "H102 0.96, Al84 1.70", "H104": "N122 1.02", "Si112": "O71 1.65, N131 1.81, C113 1.85, C117 1.85", "N122": "H104 1.02, C123 1.46, C121 1.46"}, "bader_charges_e": {"O71": -1.7, "H102": 0.58, "O103": -1.44, "H104": 0.42, "Si112": 3.08, "N122": -1.11}, "gap_eV": {"r²SCAN+rVV10": 3.63, "HSE06-D3(BJ)": 4.56}, "dipole_e_Å": 0.09}], "vibrations_at_its_top": {"method": "r²SCAN+rVV10, harmonic, with imaginary wavenumbers written as negative", "moving_atoms": "C6H21N2O3Si", "zero_point_energy_less_the_reactants_eV": 0.06, "wavenumbers_per_cm": [3887, 3147, 3143, 3141, 3124, 3116, 3108, 3101, 3100, 3091, 3084, 3064, 3061, 3031, 3020, 3018, 3006, 2985, 2979, 2226, 1702, 1534, 1518, 1508, 1506, 1502, 1493, 1489, 1482, 1473, 1468, 1462, 1454, 1451, 1447, 1433, 1427, 1420, 1295, 1287, 1276, 1251, 1246, 1223, 1189, 1135, 1121, 1118, 1118, 1084, 1039, 1035, 971, 917, 908, 864, 836, 815, 759, 722, 711, 689, 677, 612, 601, 596, 546, 493, 475, 459, 403, 378, 372, 343, 334, 317, 305, 291, 288, 265, 263, 256, 250, 245, 238, 220, 216, 206, 197, 176, 163, 159, 139, 125, 105, 92, 54, 36, -205]}, "positions_Å": {"the saddle": "O71 8.90 6.89 15.93; Al84 8.06 10.56 15.55; Al88 9.92 7.00 14.47; Al89 7.63 5.69 15.44; H102 8.62 8.30 16.19; O103 8.50 9.26 16.63; H104 8.49 8.63 17.74; Si112 8.51 6.17 18.52; C113 8.07 5.63 20.27; H114 8.17 4.55 20.36; H115 8.78 6.07 20.98; H116 7.07 5.91 20.60; C117 10.14 5.38 18.16; H118 10.79 5.50 19.03; H119 10.61 5.76 17.26; H120 9.97 4.31 18.02; C121 7.79 8.64 19.73; N122 8.67 8.00 18.73; C123 10.08 8.37 19.01; H124 7.89 9.72 19.63; H125 6.75 8.37 19.54; H126 8.06 8.35 20.74; H127 10.16 9.46 19.03; H128 10.73 7.99 18.23; H129 10.41 7.97 19.98; C130 6.68 4.30 17.91; N131 7.09 5.67 17.50; C132 5.93 6.58 17.69; H133 7.54 3.64 17.93; H134 5.96 3.94 17.17; H135 6.21 4.31 18.89; H136 6.16 7.58 17.33; H137 5.62 6.61 18.75; H138 5.08 6.20 17.12", "the surface after the step": "O71 8.95 6.83 16.01; Al84 8.03 10.66 15.58; Al88 9.95 7.04 14.46; Al89 7.57 5.57 15.31; H102 8.58 8.67 16.53; O103 8.60 9.59 16.78; Si112 8.92 6.36 17.59; C113 8.82 7.66 18.90; H114 8.78 7.13 19.86; H115 9.72 8.27 18.90; H116 7.98 8.34 18.83; C117 10.36 5.27 18.01; H118 10.13 4.49 18.73; H119 11.13 5.92 18.45; H120 10.76 4.81 17.11; C130 7.10 4.26 18.03; N131 7.30 5.57 17.40; C132 6.16 6.45 17.76; H133 8.00 3.64 17.93; H134 6.25 3.76 17.56; H135 6.89 4.37 19.10; H136 6.27 7.43 17.31; H137 6.08 6.55 18.85; H138 5.23 6.00 17.39"}}, {"sort": "scission of its Si–NMe₂ bond", "equation": "SiMe₂(NMe₂)₂ → SiMe₂(NMe₂)* + NMe₂*, with one of the face's OH pulled off it and onto the Si in the product's settled form, so that the unit has no bond to the face", "reacting_bonds": {"where_the_path's_search_began": "with the molecule's Si brought to an OH bonded to one Al, and its N to an Al atom bonded to four O, across the bond between those", "bonds_to_form": ["Si112–O103", "N131–Al84"], "bonds_to_break": ["Si112–N131"], "bonds_free_to_break_or_stay": ["O103–Al84"]}, "outcome": "Three saddles were found on the path. The product has a lower form, which a learned potential found and DFT relaxed, and the way to it wasn't calculated. The reaction energy is that form's.", "doubts": ["Some of these results are doubtful; see the notes after them."], "values": [{"quantity": "barrier, from the bound molecule to the highest saddle", "eV": {"r²SCAN+rVV10": 1.68, "HSE06-D3(BJ)": 1.74, "optB88-vdW": 1.8, "rev-vdW-DF2": 1.74, "ωB97M-V": 1.79}, "agreement": "The slab's 5 methods with dispersion span 0.12 eV, or 7% of r²SCAN+rVV10's value."}, {"quantity": "energy of the highest saddle, from the reactants apart", "eV": {"r²SCAN+rVV10": 0.27, "HSE06-D3(BJ)": 0.34, "optB88-vdW": 0.23, "rev-vdW-DF2": 0.48, "ωB97M-V": 0.27}, "agreement": "The slab's 5 methods with dispersion agree on the sign, and span 0.25 eV, or 93% of r²SCAN+rVV10's value."}, {"quantity": "reaction energy with all the products on the surface, from the reactants apart", "eV": {"r²SCAN+rVV10": -1.44, "HSE06-D3(BJ)": -1.59, "optB88-vdW": -1.6, "rev-vdW-DF2": -1.28, "ωB97M-V": -1.42}, "agreement": "The slab's 5 methods with dispersion agree on the sign, and span 0.32 eV, or 22% of r²SCAN+rVV10's value."}], "notes": ["Where two minima follow each other on the path, the saddle between them wasn't located. They can differ in conformation or in bonding."], "states": [{"state": "saddle 2", "is": "a saddle", "energy_eV": 0.27, "lengths_Å": {"Si112–O103": 2.14, "N131–Al84": 2.09, "Si112–N131": 1.98, "O103–Al84": 1.81}, "angles_deg": {"N131–Si112–O103": 69, "Al84–O103–Si112": 102, "Si112–N131–Al84": 98, "O103–Al84–N131": 73}, "imaginary_wavenumber_per_cm": 129, "bonded_neighbours_Å": {"Al84": "O103 1.81, O87 1.83, O100 1.84, O77 1.89, N131 2.09", "O103": "H104 0.96, Al84 1.81, Si112 2.14", "Si112": "N122 1.77, N131 1.98, C113 1.88, C117 1.88, O103 2.14", "N131": "C130 1.47, C132 1.48, Si112 1.98, Al84 2.09"}, "bader_charges_e": {"Al84": 2.58, "O103": -1.43, "Si112": 3.01, "N131": -1.46, "sum over the atoms from the gas": 0.01}, "gap_eV": {"r²SCAN+rVV10": 2.72, "HSE06-D3(BJ)": 3.6}, "dipole_e_Å": -0.27}, {"state": "the settled product", "bonded_neighbours_Å": {"Al84": "O77 1.75, O87 1.80, O100 1.83, N131 1.83", "O103": "H104 1.04, Si112 1.66", "Si112": "O103 1.66, N122 1.72, C117 1.86, C113 1.86", "N131": "C130 1.46, C132 1.46, Al84 1.83"}, "bader_charges_e": {"Al84": 2.56, "O103": -1.51, "Si112": 3.12, "N131": -1.43}, "gap_eV": {"r²SCAN+rVV10": 3.42, "HSE06-D3(BJ)": 4.32}, "dipole_e_Å": 0.06}], "notes_on_the_results": {"doubts": ["Its product is a neutral SiC₄H₁₃NO with no bond to the face, which could desorb. That wasn't calculated, so its rate isn't that of anything's staying, and leaves out any escape before that product falls back.", "Si112–N131 parted between intermediate 2 and intermediate 3, where no saddle was located, so the saddles given are those of other parts of the step.", "By intermediate 3, O79–H108 parted too. The energies include that."]}}], "rates": {"about": "Rates are by transition-state theory, from each named method's energies on r²SCAN+rVV10's structures, with a value for each temperature. The spread is the range of the methods' logarithms. rev-vdW-DF2 and optB88-vdW are close kin, so their agreement shows little. Gases are ideal, with their translation, rigid rotation, symmetry number and spin. Calculated vibrations are r²SCAN+rVV10's harmonic ones, of the whole molecule and of the surface's light atoms that it engages. A small imaginary one counts as real, and any under 50 cm⁻¹ is raised to that. Estimated vibrations come from a rule of ours, which turns a gas's rigid motions into soft vibrations and is fitted to calculated ones, so their prefactors are only typical ones. On 919 calculated states, most of them outside that fit, it misses the free energy's thermal part by 12% on average (about 13-fold in a rate at 280 °C), and by far more with bulky ligands, so it's shifted to match a like calculated state where there is one. Every site is taken to cover 0.2 nm², to match the calculated one, to ignore its neighbours and to trap each molecule that strikes it while it's empty. Desorption follows from that by detailed balance. “At once” marks a constant over kT/h, about 10¹³ s⁻¹, where this theory fails and no spread is given. A reaction's rate is how fast an unreacted site is converted for good, if that were its only reaction. A product can fall back until its by-product leaves, or until a further step uses it up, which is assumed to take a second. Only the time that a site spends unreacted is counted, so a rate can exceed that step's. The rate includes the wait for a molecule, so it can't exceed the collisions, and methods that all reach that limit may still differ on the barrier. Tunnelling, other conformers and a weakly bound molecule's free gliding are left out, so the spread isn't the whole error. These are single steps on an ideal face, and not rates of growth.", "celsius": [150, 250, 350, 450], "gas_pressure_Pa": 10, "log10_collisions_with_a_site_per_second": [4.3, 4.3, 4.2, 4.2], "the_whole_molecule": {"vibrations": "calculated", "entropy_of_adsorption_J_per_mol_K_at_250_C_and_1_bar": -249, "desorption": {"log10_prefactor_per_second_at_250_C": 21.1, "arrhenius_activation_energy_eV_at_250_C": {"r²SCAN+rVV10": 1.26, "rev-vdW-DF2": 1.12, "optB88-vdW": 1.42, "HSE06-D3(BJ)": 1.26, "ωB97M-V": 1.38}, "log10_rate_constant_per_second": {"r²SCAN+rVV10": [6.0, 8.9, 10.8, 12.2], "rev-vdW-DF2": [7.7, 10.3, 12.0, "at once"], "optB88-vdW": [4.1, 7.4, 9.6, 11.1], "HSE06-D3(BJ)": [6.1, 9.0, 10.9, 12.3], "ωB97M-V": [4.6, 7.8, 9.9, 11.4], "spread": [3.6, 2.9, 2.4, null]}}, "log10_share_of_sites_taken_if_it_did_not_react": {"r²SCAN+rVV10": [-1.7, -4.6, -6.6, -8.0], "rev-vdW-DF2": [-3.4, -6.0, -7.8, -9.0], "optB88-vdW": [-0.2, -3.1, -5.3, -6.9], "HSE06-D3(BJ)": [-1.8, -4.7, -6.7, -8.1], "ωB97M-V": [-0.5, -3.5, -5.7, -7.2], "spread": [3.2, 2.9, 2.5, 2.1]}}, "reactions": [{"equation": "O–H* + SiMe₂(NMe₂)₂ → O–SiMe₂(NMe₂)* + HNMe₂", "vibrations": "calculated", "over_its_transition_state_from_the_bound_molecule": {"log10_prefactor_per_second_at_250_C": 11.7, "arrhenius_activation_energy_eV_at_250_C": {"r²SCAN+rVV10": 0.76, "rev-vdW-DF2": 0.7, "optB88-vdW": 0.78, "HSE06-D3(BJ)": 0.87, "ωB97M-V": 0.91}, "log10_rate_constant_per_second": {"r²SCAN+rVV10": [2.6, 4.4, 5.5, 6.4], "rev-vdW-DF2": [3.3, 4.9, 6.0, 6.7], "optB88-vdW": [2.3, 4.1, 5.3, 6.2], "HSE06-D3(BJ)": [1.3, 3.3, 4.6, 5.6], "ωB97M-V": [0.9, 2.9, 4.3, 5.3], "spread": [2.4, 2.0, 1.7, 1.4]}}, "log10_reverse_rate_constant_per_second": {"r²SCAN+rVV10": [-0.2, 1.9, 3.3, 4.3], "rev-vdW-DF2": [2.4, 4.0, 5.1, 5.8], "optB88-vdW": [1.1, 3.0, 4.2, 5.1], "HSE06-D3(BJ)": [-1.8, 0.6, 2.2, 3.4], "ωB97M-V": [-1.5, 0.8, 2.4, 3.6], "spread": [4.2, 3.4, 2.9, 2.4]}, "desorption_of_its_by_product": {"log10_rate_constant_per_second": {"r²SCAN+rVV10": [12.4, "at once", "at once", "at once"], "rev-vdW-DF2": ["at once", "at once", "at once", "at once"], "optB88-vdW": [12.0, 13.0, "at once", "at once"], "HSE06-D3(BJ)": [12.7, "at once", "at once", "at once"], "ωB97M-V": [12.5, "at once", "at once", "at once"]}}, "log10_chance_that_a_colliding_molecule_reacts_before_it_leaves": {"r²SCAN+rVV10": [-3.4, -4.5, -5.3, -5.9], "rev-vdW-DF2": [-4.5, -5.4, -6.1, -6.5], "optB88-vdW": [-1.8, -3.3, -4.2, -4.9], "HSE06-D3(BJ)": [-4.8, -5.7, -6.3, -6.7], "ωB97M-V": [-3.8, -4.9, -5.6, -6.1], "spread": [3.0, 2.4, 2.1, 1.8]}, "log10_rate_per_site_per_second_if_it_were_the_only_reaction": {"r²SCAN+rVV10": [0.9, -0.3, -1.1, -1.6], "rev-vdW-DF2": [-0.2, -1.2, -1.8, -2.3], "optB88-vdW": [2.1, 1.0, 0.0, -0.7], "HSE06-D3(BJ)": [-0.5, -1.4, -2.1, -2.5], "ωB97M-V": [0.4, -0.6, -1.3, -1.9], "spread": [2.6, 2.4, 2.1, 1.8]}}, {"equation": "SiMe₂(NMe₂)₂ → SiMe₂(NMe₂)* + NMe₂*, with one of the face's OH pulled off it and onto the Si in the product's settled form, so that the unit has no bond to the face", "note": "By r²SCAN+rVV10 at 450 °C its product mostly falls back, so its rate rests on the assumed further step, and would be higher if that is quicker.", "vibrations": "calculated and estimated", "over_its_transition_state_from_the_bound_molecule": {"log10_prefactor_per_second_at_250_C": 11.7, "log10_rate_constant_per_second": {"r²SCAN+rVV10": [-7.8, -4.0, -1.5, 0.3], "rev-vdW-DF2": [-8.5, -4.6, -2.0, -0.1], "optB88-vdW": [-9.2, -5.2, -2.5, -0.5], "HSE06-D3(BJ)": [-8.4, -4.6, -2.0, -0.1], "ωB97M-V": [-9.1, -5.1, -2.4, -0.5], "spread": [1.4, 1.2, 1.0, 0.8]}}, "log10_rate_per_site_per_second_if_it_were_the_only_reaction": {"r²SCAN+rVV10": [-9.4, -8.7, -8.1, -8.6], "rev-vdW-DF2": [-11.9, -10.6, -9.8, -9.8], "optB88-vdW": [-9.4, -8.3, -7.8, -7.8], "HSE06-D3(BJ)": [-10.2, -9.3, -8.7, -8.3], "ωB97M-V": [-9.5, -8.6, -8.1, -8.7], "spread": [2.5, 2.3, 2.0, 2.0]}}]}, "run_times": ["placing of the adsorbate's starts, by geometry alone: 4 s on 4 vCPUs (AMD EPYC).", "relaxations with a learned potential, and not DFT, 2 runs (138 atoms): 1 to 68 s each on one shared H100.", "anneals by molecular dynamics, and relaxations with a learned potential, and not DFT, 3 runs (128 to 138 atoms): 20 to 59 s each on one shared H100.", "search for poses with the learned potential PET-MAD-S 1.6.0 and D3 (138 atoms): 1,762 s on 16 vCPUs (Intel Xeon).", "r²SCAN+rVV10 relaxation, with the learned potential PET-MAD choosing the steps, 14 runs (111 to 138 atoms): 35 to 152 s each on 16 vCPUs (AMD EPYC, Intel Xeon).", "r²SCAN+rVV10 single point, with a search for lower electronic states, 20 runs (111 to 138 atoms): 34 to 88 s each on 16 vCPUs (AMD EPYC, Intel Xeon).", "r²SCAN+rVV10 relaxation of a molecule in the DFT code, with the learned potential PET-MAD choosing the steps, 2 runs (10 to 27 atoms): 19 to 36 s each on 8 vCPUs (AMD EPYC).", "r²SCAN+rVV10 single point of a molecule in the DFT code, with a search for lower electronic states, 2 runs (10 to 27 atoms): 18 to 49 s each on 8 vCPUs (AMD EPYC).", "search for the step's paths with the learned potential PET-MAD and D3(BJ), 2 runs (138 atoms): 4,557 to 10,141 s each on 16 vCPUs (AMD EPYC, Intel Xeon).", "first guesses at the step's saddles with the learned potential PET-MAD and D3(BJ), 2 runs (138 atoms): 465 to 595 s each on 16 vCPUs (AMD EPYC, Intel Xeon).", "searches for saddles and their ends with a learned potential, and not DFT, 6 runs (138 atoms): 41 to 403 s each on one shared H100.", "turning groups about their bonds, with no energies, 2 runs: 2 to 3 s each on 4 vCPUs (Intel Xeon).", "checks of the proposed structures with the learned potential PET-MAD and D3(BJ), 2 runs (138 atoms): 280 to 754 s each on 8 vCPUs (AMD EPYC, Intel Xeon).", "r²SCAN+rVV10 search for saddles and their ends in the DFT code, with the learned potential PET-MAD choosing the steps, 3 runs (138 atoms): 940 to 1,861 s each on 16 vCPUs (AMD EPYC).", "rev-vdW-DF2 single point of a molecule in the DFT code, with a search for lower electronic states, 2 runs (10 to 27 atoms): 15 to 28 s each on 8 vCPUs (AMD EPYC).", "optB88-vdW single point of a molecule in the DFT code, with a search for lower electronic states, 2 runs (10 to 27 atoms): 14 to 35 s each on 8 vCPUs (AMD EPYC).", "HSE06-D3(BJ) single point of a molecule in the DFT code, with a search for lower electronic states (27 atoms): 12 s on one H200.", "ωB97M-V single point of a molecule in the DFT code, with a search for lower electronic states (27 atoms): 14 s on one H200.", "HSE06-D3(BJ) single point of a molecule in the DFT code, with a search for lower electronic states (10 atoms): 17 s on 8 vCPUs (AMD EPYC).", "ωB97M-V single point of a molecule in the DFT code, with a search for lower electronic states (10 atoms): 43 s on 8 vCPUs (AMD EPYC).", "rev-vdW-DF2 single point, with a search for lower electronic states, 4 runs (111 to 138 atoms): 29 to 54 s each on 16 vCPUs (AMD EPYC).", "optB88-vdW single point, with a search for lower electronic states, 4 runs (111 to 138 atoms): 36 to 49 s each on 16 vCPUs (AMD EPYC, Intel Xeon).", "HSE06-D3(BJ) single point, with a search for lower electronic states, 2 runs (111 to 138 atoms): 15 s each on one H200.", "ωB97M-V single point, with a search for lower electronic states, 3 runs (111 to 138 atoms): 26 to 33 s each on one H200.", "rev-vdW-DF2 single points on 4 structures in the DFT code, with a search for lower electronic states (138 atoms): 141 s on 16 vCPUs (AMD EPYC).", "optB88-vdW single points on 4 structures in the DFT code, with a search for lower electronic states (138 atoms): 145 s on 16 vCPUs (AMD EPYC).", "HSE06-D3(BJ) single points on 4 structures in the DFT code, with a search for lower electronic states (138 atoms): 47 s on one H200.", "ωB97M-V single points on 4 structures in the DFT code, with a search for lower electronic states (138 atoms): 95 s on one H200.", "rev-vdW-DF2 single points on 5 structures in the DFT code, with a search for lower electronic states (138 atoms): 168 s on 16 vCPUs (AMD EPYC).", "optB88-vdW single points on 5 structures in the DFT code, with a search for lower electronic states (138 atoms): 180 s on 16 vCPUs (AMD EPYC).", "HSE06-D3(BJ) single points on 5 structures in the DFT code, with a search for lower electronic states (138 atoms): 89 s on one H200.", "ωB97M-V single points on 5 structures in the DFT code, with a search for lower electronic states (138 atoms): 134 s on one H200.", "r²SCAN+rVV10 force constants by finite differences in the DFT code, 17 runs (111 to 138 atoms): 58 to 973 s each on 16 vCPUs (AMD EPYC, Intel Xeon).", "r²SCAN+rVV10 force constants by finite differences in the DFT code, 2 runs (10 to 27 atoms): 250 to 1,889 s each on 8 vCPUs (AMD EPYC).", "HSE06-D3(BJ) single point, with a search for lower electronic states (138 atoms): 18 s on one H100.", "HSE06-D3(BJ) single point, with a search for lower electronic states (138 atoms): 191 s on 16 vCPUs (AMD EPYC).", "ωB97M-V single point, with a search for lower electronic states (138 atoms): 448 s on 16 vCPUs (AMD EPYC)."]}